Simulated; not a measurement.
{"reaction": "MoCp(allyl)(CO)2 → MoCp(allyl)(CO) + CO", "what": "Loss of CO from (allyl)dicarbonyl(cyclopentadienyl)molybdenum as a neutral molecule, in the gas", "ligands": {"Cp": "cyclopentadienyl", "allyl": "allyl", "CO": "carbonyl"}, "about": "Each species is calculated as one uncharged molecule in vacuum, in its lowest form found, whatever its form in a real solid, liquid or vapour. Molecules are chosen to fill series, and some have never been made.", "method": {"program": "The DFT code, in Gaussian basis sets, with all electrons and scalar relativity (X2C).", "structures": "Shapes, conformers and spins were searched with the learned potential OrbMol-v2. The lowest few of each spin were then relaxed in PBE0-D3(BJ), which also gave the harmonic vibrations. That used x2c-TZVPPall on C and H, and the energies' basis on other atoms.", "energies": "Single points on those structures, each with a search for lower electronic states, in x2c-TZVPPall (quadruple zeta from K on) with added diffuse functions, and with no counterpoise correction. Open shells are unrestricted, and so is a singlet where that lowers it. Each species has the spin that is lowest in ωB97M-V, which is the main method. ωB97M(2) is a double hybrid. Its second-order term can fail badly for a partly filled d shell, above all in the first row.", "CCSD(T)": "On restricted Hartree–Fock orbitals, in x2c-TZVPPall, plus MP2's change on going to x2c-QZVPPall with added diffuse functions. Hf to Hg instead have cc-pwCVTZ-PP and cc-pwCVQZ-PP, with core potentials. The valence is correlated, with any shells just under it, and the rest is frozen. It isn't extrapolated to a complete basis.", "thermal_terms": "An ideal gas at 1 bar, of rigid rotors with PBE0-D3(BJ)'s unscaled harmonic vibrations. The entropy of modes under about 100 cm⁻¹ is damped by Grimme's formula. Only one conformer counts, so entropies and free energies of floppy molecules are rough. All the methods share these terms, and the spin–orbit shift.", "charges_and_bond_orders": "Intrinsic charges and spin populations come from the DFT code's own form of intrinsic atomic orbitals, and bond orders are Wiberg–Mayer indices in similar orbitals.", "spin_orbit_coupling": "Its shift is that of self-consistent two-component PBE0, in a triple-zeta basis with spin–orbit core potentials on heavy atoms. A light degenerate radical has its first-order lowering instead, and a free F, Cl or Br atom has its hydride's shift plus that lowering (an atom's from the DFT code's built-in PBE atom)."}, "check_against_measurements": "On 25 measured binding enthalpies of neutral ligands (mostly CO on transition metals, and amines and ethers on group 13), ωB97M-V is off by a mean of 13 kJ/mol (12%), and misses the marks that were set beforehand. Its changes between like molecules are 52% off, and 23 of the 27 clear ones have the right sign. The other methods' mean errors are PBE0-D3(BJ) 14% (a miss), r²SCAN-D4 17% (a miss), ωB97M(2) 27% (a miss), CCSD(T) 9.9% on 18. CCSD(T)'s leaves out 2 cases with a free Cu atom or opposed spins, withheld by a rule made after this check showed that such values can be far off.", "check_of_the_search": "Of 139 random reactions that were searched again, with 2.5 times the effort and other random starts, 0 of 263 species and 2 of 32 saddles came out over 4 kJ/mol lower. The largest fall in a barrier was 41 kJ/mol (13%). The reaction enthalpies moved by a mean of 0.1 kJ/mol (0.04%). That leaves out 1 whose repeat hadn't ended.", "doubts": ["Some of these results are doubtful; see the notes after them."], "products_less_reactants": {"enthalpy_at_298_K_kJ_per_mol": {"ωB97M-V": 185.9, "PBE0-D3(BJ)": 221.3, "r²SCAN-D4": 228.8, "ωB97M(2)": 204.4, "CCSD(T)": 197.9}, "agreement": "The 5 values agree on its sign. They span 43 kJ/mol, or 23% of ωB97M-V's.", "its_parts_kJ_per_mol": {"ωB97M-V electronic energy": 195.7, "spin–orbit shift": -0.3, "PBE0-D3(BJ) zero-point energy": -12.6, "heating to 298 K": 3.0}, "PBE0-D3(BJ)_entropy_at_298_K_J_per_mol_K": 161, "ωB97M-V_Gibbs_energy_at_1_bar_kJ_per_mol": {"298 K": 138, "500 K": 104, "700 K": 70}, "D3(BJ)_dispersion's_part_of_PBE0's_value_kJ_per_mol": 12.3}, "the_broken_bond_in_PBE0-D3(BJ)": {"ligand": "CO", "distances_Å": {"Mo–C": 1.938}, "bond_order": 1.12, "relaxed_force_constant_N_per_m": 322, "ligand's_intrinsic_charge_e": -0.11, "ligand's_Bader_charge_e": -0.34, "electronic_energy_to_part_the_unrelaxed_fragments_kJ_per_mol": 276, "their_relaxation_afterwards_kJ_per_mol": {"the rest": -40, "the ligand": -5}}, "ceilings_on_the_rate": {"method": "A rough ceiling, as no path was searched: the equilibrium constant, times the rate at which the two products would rejoin if every collision of hard spheres 5 Å across did so, and at most kT/h. A barrier to rejoining, a change of spin or the need to line up makes the real rate lower, perhaps by powers of ten. It's the forward rate alone, in the high-pressure limit, so a small molecule at a reactor's pressure can be far slower, and a surface far faster. The rates aren't checked against measurements, and an error of 10 kJ/mol changes one 8-fold at 300 °C. The methods share their entropies, whose error can be tenfold too, and isn't in the spread.", "200 °C": {"log10_of_the_rate_per_s": {"ωB97M-V": -2.1, "PBE0-D3(BJ)": -6.0, "r²SCAN-D4": -6.8, "ωB97M(2)": -4.1, "CCSD(T)": -3.4}, "spread_across_methods_in_powers_of_ten": 4.7, "in_ωB97M-V": {"set_by": "the products' parting", "ΔH_kJ_per_mol": 185, "log10_of_the_prefactor_of_exp(−ΔH/RT)_per_s": 18.4}}, "300 °C": {"log10_of_the_rate_per_s": {"ωB97M-V": 1.5, "PBE0-D3(BJ)": -1.7, "r²SCAN-D4": -2.4, "ωB97M(2)": -0.2, "CCSD(T)": 0.4}, "spread_across_methods_in_powers_of_ten": 3.9, "in_ωB97M-V": {"set_by": "the products' parting", "ΔH_kJ_per_mol": 185, "log10_of_the_prefactor_of_exp(−ΔH/RT)_per_s": 18.3}}, "400 °C": {"log10_of_the_rate_per_s": {"ωB97M-V": 4.0, "PBE0-D3(BJ)": 1.3, "r²SCAN-D4": 0.7, "ωB97M(2)": 2.6, "CCSD(T)": 3.1}, "spread_across_methods_in_powers_of_ten": 3.3, "in_ωB97M-V": {"set_by": "the products' parting", "ΔH_kJ_per_mol": 184, "log10_of_the_prefactor_of_exp(−ΔH/RT)_per_s": 18.3}}}, "species": [{"species": "MoCp(allyl)(CO)2", "name": "(allyl)dicarbonyl(cyclopentadienyl)molybdenum", "formula": "C10H10MoO2", "spin": "singlet", "spins_tried": ["singlet", "triplet", "quintet"], "starts_relaxed": {"by the learned potential": 46, "by DFT, until clearly higher": 7}, "in_PBE0-D3(BJ)": {"bonds_to_the_centre": [{"ligand": "Cp", "count": 1, "binds": "by 5 of its 5 possible donor atoms", "distances_Å": {"Mo–C": [2.303, 2.338, 2.339, 2.393, 2.394]}, "sum_of_those_bonds'_orders": 1.21, "ligand's_intrinsic_charge_e": -0.25}, {"ligand": "allyl", "count": 1, "binds": "by 3 of its 3 possible donor atoms", "distances_Å": {"Mo–C": [2.205, 2.315, 2.316]}, "sum_of_those_bonds'_orders": 1.35, "ligand's_intrinsic_charge_e": -0.17}, {"ligand": "CO", "count": 2, "distances_Å": {"Mo–C": 1.937}, "bond_order": 1.12, "relaxed_force_constant_N_per_m": 322, "ligand's_intrinsic_charge_e": -0.11}], "angles_degrees": {"C–Mo–C": [80], "C–Mo–Cp": [121], "C–Mo–allyl": [97], "Cp–Mo–allyl": [129]}, "centre's_charge_e": {"intrinsic": 0.64, "Bader": 1.33}, "dipole_moment_D": 4.24, "highest_filled_level_eV": -5.75, "orbital_gap_eV": 4.95, "zero_point_energy_kJ_per_mol": 456.1, "entropy_at_298_K_J_per_mol_K": 458, "strongest_harmonic_infrared_bands_[cm⁻¹,km/mol]": [[502, 28], [645, 29], [820, 74], [1997, 912], [2060, 1062]], "atoms_Å": "Mo 0.000 0.000 0.000; C 1.358 0.510 1.834; C 0.423 1.566 1.759; C 0.624 2.248 0.536; C 1.684 1.617 -0.151; C 2.143 0.537 0.650; H 1.470 -0.181 2.654; H -0.319 1.807 2.505; H 0.061 3.100 0.185; H 2.088 1.917 -1.105; H 2.966 -0.120 0.418; C -1.770 0.519 -1.398; C -2.136 0.545 -0.038; C -2.109 -0.656 0.698; H -1.693 1.457 -1.935; H -2.049 -0.332 -2.006; H -2.279 1.492 0.470; H -2.409 -1.579 0.218; H -2.291 -0.618 1.765; C 0.401 -0.692 -1.765; O 0.667 -1.097 -2.810; C 0.057 -1.898 0.388; O 0.117 -3.023 0.626"}}, {"species": "MoCp(allyl)(CO)", "name": "(allyl)(carbonyl)(cyclopentadienyl)molybdenum", "formula": "C9H10MoO", "spin": "singlet", "spins_tried": ["singlet", "triplet", "quintet"], "electronic_energies_of_other_low_spins_over_this_one_kJ_per_mol": {"triplet": {"ωB97M-V": 11.4, "PBE0-D3(BJ)": 10.7, "r²SCAN-D4": 10.0, "ωB97M(2)": 28.3}}, "starts_relaxed": {"by the learned potential": 106, "by DFT, until clearly higher": 7}, "in_PBE0-D3(BJ)": {"bonds_to_the_centre": [{"ligand": "Cp", "count": 1, "binds": "by 5 of its 5 possible donor atoms", "distances_Å": {"Mo–C": [2.25, 2.283, 2.297, 2.36, 2.38]}, "sum_of_those_bonds'_orders": 1.51, "ligand's_intrinsic_charge_e": -0.24}, {"ligand": "allyl", "count": 1, "binds": "by 3 of its 3 possible donor atoms", "distances_Å": {"Mo–C": [2.183, 2.215, 2.217]}, "sum_of_those_bonds'_orders": 1.69, "ligand's_intrinsic_charge_e": -0.34}, {"ligand": "CO", "count": 1, "distances_Å": {"Mo–C": 1.941}, "bond_order": 1.2, "relaxed_force_constant_N_per_m": 287, "ligand's_intrinsic_charge_e": -0.14}], "angles_degrees": {"C–Mo–Cp": [119], "C–Mo–allyl": [94], "Cp–Mo–allyl": [134]}, "centre's_charge_e": {"intrinsic": 0.72, "Bader": 1.25}, "dipole_moment_D": 2.73, "highest_filled_level_eV": -5.49, "orbital_gap_eV": 3.28, "zero_point_energy_kJ_per_mol": 430.2, "entropy_at_298_K_J_per_mol_K": 422, "strongest_harmonic_infrared_bands_[cm⁻¹,km/mol]": [[495, 29], [811, 26], [821, 44], [2010, 1164], [3110, 39]], "atoms_Å": "Mo 0.000 0.000 0.000; C 0.650 0.591 -2.212; C 1.586 -0.336 -1.715; C 2.215 0.214 -0.568; C 1.641 1.501 -0.344; C 0.660 1.717 -1.353; H 0.016 0.452 -3.074; H 1.779 -1.315 -2.129; H 3.017 -0.236 -0.006; H 1.928 2.204 0.420; H 0.062 2.606 -1.468; C -2.059 -0.549 -0.605; C -2.074 0.051 0.679; C -1.572 1.391 0.713; H -2.297 -1.606 -0.700; H -2.320 0.052 -1.471; H -2.338 -0.495 1.576; H -1.880 2.058 -0.089; H -1.478 1.879 1.676; C 0.390 -0.050 1.901; O 0.631 -0.007 3.028"}}, {"species": "CO", "name": "carbon monoxide", "formula": "CO", "smiles": "[C-]#[O+]", "spin": "singlet"}], "notes_on_the_results": {"doubts": ["In ωB97M-V the triplet of MoCp(allyl)(CO) is only 11 kJ/mol higher, which is too little to be sure of its spin."]}, "run_times": ["search over shapes, conformers and spins, with the learned potential OrbMol-v2, 3 runs (2 to 23 atoms): 11 to 375 s each on 4 vCPUs (AMD EPYC, Intel Xeon).", "PBE0-D3(BJ) relaxations and vibrations, in the DFT code (23 atoms): 680 s on 16 vCPUs (AMD EPYC).", "single points in four functionals, with PBE0's charges and bond orders, in the DFT code (23 atoms): 126 s on 16 vCPUs (AMD EPYC).", "PBE0-D3(BJ) relaxations and vibrations, in the DFT code (21 atoms): 1,365 s on 8 vCPUs (AMD EPYC).", "single points in four functionals, with PBE0's charges and bond orders, in the DFT code, 2 runs (21 atoms): 289 to 1,203 s each on 8 vCPUs (AMD EPYC).", "PBE0-D3(BJ) relaxations and vibrations, in the DFT code (2 atoms): 6 s on 4 vCPUs (AMD EPYC).", "single points in four functionals, with PBE0's charges and bond orders, in the DFT code (2 atoms): 9 s on 4 vCPUs (AMD EPYC).", "PBE0 single points without and with spin–orbit coupling, in the DFT code, 2 runs (21 to 23 atoms): 24 to 47 s each on 8 vCPUs (AMD EPYC).", "CCSD(T) in a triple-zeta basis, and MP2 in a quadruple-zeta one, in the DFT code, 2 runs (21 to 23 atoms): 31 to 44 s each on one H200.", "PBE0 single points without and with spin–orbit coupling, in the DFT code (2 atoms): 3 s on 4 vCPUs (AMD EPYC).", "CCSD(T) in a triple-zeta basis, and MP2 in a quadruple-zeta one, in the DFT code (2 atoms): 3 s on 4 vCPUs (AMD EPYC).", "PBE0-D3(BJ) single points of the two unrelaxed fragments, in the DFT code (21 atoms): 94 s on 8 vCPUs (AMD EPYC)."]}